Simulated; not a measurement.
{"formula": "Sr2CaS3", "space_group": "Immm", "property": "phonon spectrum", "method": {"name": "harmonic phonons by finite displacements in r²SCAN+rVV10", "program": "The DFT code for the forces and phonopy 4.13 for the interpolation, with our own scripts for the force constants and sums", "known_error": "In our tests of r²SCAN on insulators without moments, the highest optical frequency at Γ, without any longitudinal shift, was typically 1.3% from the measured one (91 crystals) and the entropy at 298 K 1.2% (62), with nine in ten within about 6 and 4%, but one soft polar mode was 30% too low."}, "notes": ["The force constants are from frozen waves at 12 distinct wavevectors, on a superlattice that is at least 14 Å across.", "The LO–TO splitting is from Born charges and ε∞ found by perturbation theory with r²SCAN.", "The optical frequencies at Γ are without the shift of the longitudinal modes.", "The sums over the modes are given whether or not the crystal survives to each temperature, and leave out anharmonicity and thermal expansion.", "An instability between the calculated wavevectors could be missed, as could a weak one to a uniform strain.", "The Debye temperature is that of a Debye spectrum with the same mean frequency, and can lie far from the usual one, which rests on the sound waves.", "The dispersion's lines are in the reciprocal axes of the conventional cell, and run from Γ up to the wave that doubles the primitive cell. A point with * is interpolated, which is least sure for the lowest branches, and can make a real mode imaginary. At ζ = 0 the longitudinal modes have their shift for that direction.", "Wavevectors q are in the reciprocal axes of the conventional cell.", "The remaining notes are on the crystal's structure and ground state.", "The gap in r²SCAN+rVV10 is typically 20 to 30% too narrow, by our tests."], "caution": "The crystal's structure or ground state is in some doubt; see the notes after the results.", "values": {"has_imaginary_modes": false, "highest_frequency_cm-1": 317, "optical_frequencies_at_gamma_cm-1": [111, 120, 133, 145, 151, 171, 177, 188, 200, 218, 222, 232, 232, 238, 244], "highest_longitudinal_frequency_at_gamma_cm-1": 317, "frequencies_at_zone_boundary_cm-1": {"q = (0, 0, 1)": [69, 82, 87, 91, 93, 114, 129, 150, 154, 172, 183, 207, 217, 223, 226, 243, 271, 304], "q = (0, 1/2, 1/2)": [76, 86, 92, 102, 124, 130, 141, 162, 177, 185, 199, 205, 214, 221, 230, 250, 272, 283], "q = (1/2, 0, 1/2)": [90, 94, 95, 110, 123, 129, 152, 165, 172, 187, 192, 212, 221, 228, 231, 237, 239, 262], "q = (1/2, 1/2, 0)": [113, 114, 115, 119, 131, 152, 163, 163, 184, 190, 213, 214, 216, 225, 229, 237, 240, 264]}, "dispersion_cm-1": {"(ζ, 0, 0)": {"ζ = 0": [0, 0, 0, 111, 120, 134, 145, 151, 171, 177, 188, 215, 218, 232, 232, 238, 244, 316], "ζ = 1/4*": [55, 75, 103, 109, 122, 132, 136, 155, 166, 175, 198, 212, 220, 232, 232, 235, 238, 302], "ζ = 1/2": [90, 95, 102, 103, 123, 129, 150, 167, 172, 189, 189, 216, 218, 228, 231, 236, 237, 264], "ζ = 3/4*": [71, 78, 83, 86, 116, 142, 145, 165, 168, 175, 202, 209, 215, 228, 234, 240, 253, 263], "ζ = 1": [69, 82, 87, 91, 93, 114, 129, 150, 154, 172, 183, 207, 217, 223, 226, 243, 271, 304]}, "(0, ζ, 0)": {"ζ = 0": [0, 0, 0, 111, 120, 133, 145, 151, 177, 188, 200, 204, 218, 222, 232, 238, 244, 312], "ζ = 1/4*": [39, 39, 83, 109, 127, 128, 131, 178, 181, 187, 193, 202, 221, 221, 227, 240, 257, 300], "ζ = 1/2": [69, 69, 102, 112, 123, 125, 141, 178, 182, 184, 186, 205, 214, 221, 222, 251, 276, 280], "ζ = 3/4*": [84, 85, 95, 96, 98, 117, 142, 163, 167, 172, 184, 206, 217, 218, 223, 241, 276, 300], "ζ = 1": [69, 82, 87, 91, 93, 114, 129, 150, 154, 172, 183, 207, 217, 223, 226, 243, 271, 304]}, "(0, 0, ζ)": {"ζ = 0": [0, 0, 0, 111, 120, 133, 145, 151, 171, 188, 189, 200, 222, 232, 232, 238, 242, 317], "ζ = 1/4*": [20, 27, 37, 108, 116, 132, 141, 147, 171, 186, 188, 202, 222, 230, 232, 239, 244, 316], "ζ = 1/2": [39, 52, 72, 102, 106, 123, 128, 151, 171, 180, 184, 204, 222, 228, 228, 241, 254, 312], "ζ = 3/4*": [57, 74, 93, 95, 96, 114, 120, 153, 165, 172, 183, 206, 220, 223, 226, 242, 266, 306], "ζ = 1": [69, 82, 87, 91, 93, 114, 129, 150, 154, 172, 183, 207, 217, 223, 226, 243, 271, 304]}}, "density_of_states": {"bin_width_cm-1": 20, "percent_of_modes": [0, 0, 1, 3, 7, 12, 10, 4, 12, 9, 13, 15, 6, 4, 2, 1]}, "mean_frequency_cm-1": 175, "mean_frequency_by_element_cm-1": {"Sr": 128, "Ca": 172, "S": 208}, "debye_temperature_of_the_mean_frequency_K": 336, "widest_gap_cm-1": 0, "zero_point_energy_meV_per_atom": 32.6, "vibrational_free_energy_meV_per_atom": {"50 K": 32, "100 K": 29, "200 K": 12, "298 K": -16, "600 K": -144, "1000 K": -374}, "vibrational_entropy_J_per_K_mol_atoms": {"50 K": 2.4, "100 K": 9.6, "200 K": 22.7, "298 K": 31.7, "600 K": 48.5, "1000 K": 61.2}, "isochoric_heat_capacity_J_per_K_mol_atoms": {"50 K": 5.9, "100 K": 15.1, "200 K": 21.7, "298 K": 23.4, "600 K": 24.5, "1000 K": 24.8}, "isochoric_specific_heat_at_298_K_J_per_g_K": 0.45, "mean_on_site_force_constant_N_per_m": {"Sr": 96, "Ca": 75, "S": 86}, "rms_displacement_along_one_axis_at_298_K_Å": {"Sr": 0.088, "Ca": 0.095, "S": 0.091}, "rms_displacement_along_one_axis_at_0_K_Å": {"Sr": 0.041, "Ca": 0.052, "S": 0.053}, "rms_displacement_by_axis_at_298_K_Å": {"Sr": {"a": 0.088, "b": 0.087, "c": 0.089}, "Ca": {"a": 0.093, "b": 0.101, "c": 0.091}, "S": {"a": 0.09, "b": 0.092, "c": 0.09}}}, "structure": {"cell": {"a": 4.169, "b": 5.921, "c": 12.529}, "sites": [["Sr", "4i", 0, 0, 0.3328], ["Ca", "2a", 0, 0, 0], ["S", "2d", 0.5, 0, 0.5], ["S", "4j", 0.5, 0, 0.1589]], "relaxed_in": "r²SCAN+rVV10", "starting_structure": "a calculated one from the Alexandria database"}, "ground_state": {"method": "r²SCAN+rVV10", "program": "dft", "energy_above_hull_meV_per_atom": 17, "magnetic_order": "none"}, "notes_on_the_results": {"notes": ["The zone's boundary is listed only where a wave doubles the cell. The softest mode there has 80% of its kinetic energy on Sr and 20% on S, and moves the atoms mostly along b. Sr moves furthest.", "The spectrum has no gap wider than 6 cm⁻¹.", "The remaining notes are on the crystal's structure and ground state.", "Another structure of this formula, one from OQMD in space group P-3m1, lies 5 meV per atom below the crystal."]}, "run_times": {"this_property": ["r²SCAN+rVV10 single point, 9 runs (6 atoms, 128 k-points): 11 to 23 s each on 4 vCPUs (Intel Xeon), summing to 2.8 min.", "r²SCAN+rVV10 single point, 56 runs: from 4 s (12 atoms, 64 k-points) to 45 s (24 atoms, 32 k-points) on 16 vCPUs, summing to 17 min.", "r²SCAN DFPT permittivity and Born charges with their ground state (6 atoms, 64 k-points, further k-points of its own for the field's response): 28 s on 4 vCPUs (Intel Xeon).", "phonopy, phonon spectrum and thermal properties from given force constants (6 atoms): 2 s on 4 vCPUs (Intel Xeon).", "phonopy, phonon density of states from given force constants (6 atoms): 2 s on 4 vCPUs (Intel Xeon).", "phonopy, phonon dispersion from given force constants (6 atoms): 2 s on 4 vCPUs (Intel Xeon).", "Together these used 4.6 vCPU-hours."]}}